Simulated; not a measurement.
{"property": "migration barrier of a dopant or an impurity", "host": "Y2O3", "host_structure": "bixbyite", "guest": "Ca", "defect": "interstitial Ca", "charge": 2, "unpaired_electrons": 0, "choice_of_charge": "Only this charge was tried. It needn't be the stable one at a given Fermi level.", "definition": "The highest point of the lowest path that was found on which the guest can travel without end in at least one direction, counted from the defect's lowest form (a form is a relaxed local minimum), at a fixed charge and spin. As for diffusion in equilibrium, the path needn't pass through that form, though a guest that starts there has to get out of it first. The guest may take a host atom's site while that atom stays beside it (within 3.3 Å for the lowest form, unless the path has a lower one, and about 4.7 Å on the way, or 0.3 Å more in the larger cell). It leaves out the energy to form the defect, and any trapping at others.", "method": "Plane-wave PAW DFT in our DFT code, on the host's r²SCAN lattice, with the supercell fixed and all atoms free. Forms were relaxed from many starts and joined by climbing-image elastic bands, in r²SCAN at 420 eV, in 80 sites with one mean-value k-point. The search then went on from its low forms and hops in 320 sites with the Γ point. In all it took 112 relaxations and 54 bands in r²SCAN. r²SCAN's barrier is from single points on the deciding structures, at 520 eV with one mean-value k-point. HSE06's adds to each of those the change from r²SCAN to HSE06 in the 80-site cell, where both relaxed the forms and the bands. HSE06 had no search of its own. The barrier has no spin polarisation. Single points at 420 eV, with the searches' k-points, then tested the lowest form and the highest saddle against r²SCAN's triplet and, if that lay under 2.5 eV above, against a start with opposite spins. Warnings about magnetism can come from those. A charged cell has a uniform background, and no correction, which would nearly cancel in a barrier. There is no zero-point, thermal, spin–orbit or added dispersion term.", "known_errors": "Against measured barriers of interstitials, r²SCAN missed 13 in covalent semiconductors, mostly silicon, by 0.11 eV on average (at worst 0.75 too low); 5 of H, Li and He in TiO₂, SnO₂ and In₂O₃ by 0.42 eV on average (at worst 1.15 too low); and 10 loosely measured ones, most in nitrides, by 0.43 eV on average (at worst 1.15 too low). HSE06 did about as well. None was of a halogen or in HfO₂, ZrO₂ or Al₂O₃, and a measured barrier can include trapping or be along a harder direction. The search can miss a lower form or path. A second one, with other random starts and twice the effort, moved 3 of 97 barriers by over 0.1 eV. VASP, on the same structures, came within 0.02 eV of 18 r²SCAN barriers of closed-shell defects in hosts with a gap, on average, and 0.11 at worst.", "migration_barrier_eV": {"r2SCAN": 1.67, "HSE06": 1.6}, "r2SCAN_barrier_is_for_travel": "in all three dimensions", "directions": {"about": "These are r²SCAN's as relaxed, and those by extent count from form A. Directions and planes are in the conventional cell, and stand for their equivalents, which together may span more dimensions than one path does. All but the lowest had a lighter search, and so are upper bounds.", "r2SCAN_barriers_by_extent_of_travel_eV": {"in all three dimensions": 1.67}}, "path": {"about": "Structures and energies here are r²SCAN's as relaxed, before the final single points, and energies count from form A. A letter stands for all of a form's copies by symmetry, and a hop may be taken either way. Up to five of the lowest forms are listed, with those on the path. Other atoms than those named may lie well off their sites.", "forms": {"A": {"r2SCAN_energy_eV": 0.0, "is": "Ca between the sites. Nearest to the guest are 6 O at 2.27 to 2.37 Å and 4 Y at 2.80 to 2.81 Å."}, "B": {"r2SCAN_energy_eV": 0.44, "is": "Ca between the sites. Nearest to the guest are 6 O at 2.28 Å."}, "C": {"r2SCAN_energy_eV": 0.59, "is": "Ca 0.9 Å from a site of Y, with a displaced Y atom 2.9 Å from it. Nearest to the guest are 3 O at 2.20 Å."}, "D": {"r2SCAN_energy_eV": 0.84, "is": "Ca 0.4 Å from a site of Y, with a displaced Y atom 2.8 Å from it. Nearest to the guest are 6 O at 2.15 to 2.62 Å."}, "E": {"r2SCAN_energy_eV": 0.94, "is": "Ca between the sites. Nearest to the guest are 4 O at 2.10 to 2.22 Å and 2 O at 2.52 Å."}}, "hops": [{"hop": 1, "between": ["A", "E"], "largest_moves": "Ca by 2.3 Å", "r2SCAN_energies_along_it_eV": [0.0, 0.34, 1.08, 1.67, 1.25, 0.94], "is_the_highest": true}], "a_sequence_of_hops_that_repeats": [1, 1], "at_the_highest_saddle": "Nearest to the guest are 3 O at 2.06 to 2.15 Å."}, "r2SCAN_as_relaxed_by_sites_in_the_supercell_eV": {"80": 1.67, "320": 1.68, "80, for the larger cell's form and saddle": 1.67}, "structures": {"about": "The cells are the host's r²SCAN ones. The atoms are those within 4.5 Å of the guest, in Å from it, as r²SCAN relaxed them. The saddle needn't lie beside the lowest form.", "space_group": "Ia-3 (206)", "conventional_cell_ang": [[10.609, 0.0, 0.0], [0.0, 10.609, 0.0], [0.0, 0.0, 10.609]], "supercell_ang": [[-10.609, 10.609, 10.609], [10.609, -10.609, 10.609], [10.609, 10.609, -10.609]], "lowest_form": ["Ca 0.00 0.00 0.00", "O -2.27 0.02 -0.11", "O 0.11 -2.27 -0.02", "O 0.02 0.11 2.27", "O 2.36 -0.25 -0.07", "O -0.25 0.07 -2.36", "O 0.07 2.36 0.25", "Y 1.50 -1.48 -1.84", "Y -1.48 1.84 -1.50", "Y 1.84 1.50 1.48", "Y -1.62 -1.62 1.62", "O 2.61 0.11 -2.97", "O 0.11 2.97 -2.61", "O 2.97 2.61 -0.11", "O -0.28 -2.76 2.89", "O -2.76 -2.89 0.28", "O -2.89 -0.28 2.76", "Y 1.34 -1.32 3.62", "Y -1.32 -3.62 -1.34", "Y -3.62 1.34 1.32", "O 0.10 -2.83 -2.95", "O 2.95 0.11 2.83", "O -2.83 2.95 -0.10", "Y 0.99 -3.98 1.33", "Y -1.33 0.99 3.98", "Y -3.98 -1.33 -0.99", "Y 0.99 1.35 -3.98", "Y 3.98 0.99 -1.35", "Y 1.35 3.98 -0.99", "Y 3.98 -1.32 1.32", "Y -1.32 -1.32 -3.98", "Y -1.32 3.98 1.32", "O 2.59 -2.79 2.35", "O -2.79 -2.35 -2.59", "O -2.35 2.59 2.79"], "highest_saddle": ["Ca 0.00 0.00 0.00", "O -1.66 1.20 -0.24", "O 0.70 0.98 1.76", "O 1.26 -1.61 -0.66", "O -1.62 -1.78 -0.94", "Y -0.55 -0.83 -2.63", "Y 2.58 -0.57 1.10", "O -1.71 -1.41 1.85", "Y -0.44 2.84 0.77", "Y -0.29 -2.89 0.68", "O 0.89 0.84 -2.86", "O 1.09 -1.93 2.21", "Y -3.14 -0.42 0.36", "Y -0.31 -0.45 3.38", "O 3.47 0.57 -0.56", "O 0.99 3.35 -0.91", "Y 2.61 2.18 -1.93", "O -1.95 0.63 -3.37", "Y -2.70 2.27 -1.93", "O 0.85 -2.00 -3.67", "Y 2.05 -3.20 -2.02", "O 3.60 1.00 2.32", "O -1.87 3.96 -0.57", "Y 1.97 2.24 3.34"]}, "warnings_in_any_run_including_those_set_aside": {"cutoff_below_recommended": "The cutoff of 420 eV is below the recommended 500 eV.", "neb_end_point": "The last end point is at least 0.577 eV higher than another geometry on the same side of the energy maximum, so the barrier from this end point is underestimated.", "lost_moment": "An atom or the cell lost its initial magnetic moment."}, "run_times": ["a first look at one charge, with several r²SCAN relaxations side by side, in our DFT code (81 atoms): 122 s on 16 vCPUs (AMD EPYC).", "a stretch of the search, which is many r²SCAN relaxations and elastic bands, in our DFT code, 2 runs (81 to 321 atoms): 4,712 to 4,880 s each on 16 vCPUs (AMD EPYC).", "r²SCAN single point, in our DFT code, 2 runs (81 atoms): 20 to 23 s each on 16 vCPUs (AMD EPYC).", "r²SCAN single point, at the higher cutoff and on the finer mesh, in our DFT code, 2 runs (321 atoms): 154 to 179 s each on 16 vCPUs (AMD EPYC).", "relaxations in r²SCAN and then in HSE06, in our DFT code (81 atoms): 79 s on 16 vCPUs (AMD EPYC).", "elastic bands in r²SCAN and then in HSE06, with their ends' relaxations, in our DFT code (81 atoms): 270 s on 16 vCPUs (AMD EPYC).", "HSE06 single point, in our DFT code (81 atoms): 50 s on 16 vCPUs (AMD EPYC).", "r²SCAN single points that test a closed shell against spin-polarised states, in our DFT code, 3 runs (81 to 321 atoms): 55 to 404 s each on 16 vCPUs (AMD EPYC)."]}